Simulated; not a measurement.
{"series": "A metal's adatom takes a ligand from the terrace and desorbs (the metal and its face: W on W(110); the element that it takes: F; its other ligands, which are O atoms: 1; the atoms of that element on the cell's terrace: 1)", "what_changes": "the atoms of that element that it already has", "about": "These values are gathered from the members' own records, and the series may have further members that aren't given here. A pair of members is compared in the methods that have both. The methods disagree on it if two put it in opposite orders, each by more than any stated margin, and it's otherwise too close to tell if one is within that margin. Signs are counted likewise. A percentage is null where the mean size is within the margin. Agreement between methods doesn't show that they're right.", "quantities": [{"quantity": "the barrier to the ligand's uptake, from the lowest earlier minimum, in eV", "methods_and_checks": ["Plane-wave PAW DFT on slabs in the DFT code, with no zero-point terms. A learned potential proposed the structures, r²SCAN+rVV10 converged them, and any other method is a single point on those. This sort of step hasn't been checked against measurements. In a related check of 14 measured bonds of H, O, Cl and I atoms to metals, r²SCAN+rVV10 overbound by a mean 12% (28% in the four with a halogen), where RPBE erred by 5%. RPBE has no dispersion term, so can put a state that dispersion binds, as it does a large adsorbed molecule, far too high. The methods' agreement is therefore also counted without it. Each member's path starts from just one arrangement. So a difference of several tenths of an eV, or as much as a barrier itself, may only reflect the side from which the ligand comes, or a missed path."], "members": [{"member": "0", "note": "Its own record lists a doubt. The barrier's saddle is that of the approach across the terrace, with the new bond's atoms still 3.1 Å apart. The barrier counts from before a move of 5.3 Å to the path's start, whose own saddle wasn't located. ", "r²SCAN+rVV10": 0.3, "rev-vdW-DF2": 0.22, "RPBE": 0.14}, {"member": "1", "note": "Its own record lists a doubt. The barrier counts from before a move of 4.4 Å to the path's start, whose own saddle wasn't located. ", "r²SCAN+rVV10": 0.57, "rev-vdW-DF2": 0.49, "RPBE": 0.37}, {"member": "2", "note": "Its own record lists a doubt.", "r²SCAN+rVV10": 0.7, "rev-vdW-DF2": 0.65, "RPBE": 0.53}, {"member": "3", "note": "It counts from a form of the surface 0.15 eV below the prepared one. The barrier counts from before a move of 4.7 Å to the path's start, whose own saddle wasn't located. ", "r²SCAN+rVV10": 1.03, "rev-vdW-DF2": 0.97, "RPBE": 1.01}], "agreement": {"margin": 0.03, "all methods but RPBE": {"on_each_member's_sign": {"agree": 4, "disagree": 0}, "on_each_pair's_order": {"agree": 6, "disagree": 0}}, "all methods": {"on_each_member's_sign": {"agree": 4, "disagree": 0}, "on_each_pair's_order": {"agree": 6, "disagree": 0}}, "rev-vdW-DF2 against r²SCAN+rVV10": {"on_each_member's_sign": {"agree": 4, "disagree": 0}, "on_each_pair's_order": {"agree": 6, "disagree": 0}, "mean_difference": -0.0675, "mean_absolute_difference_as_percent_of_the_mean_size": 10.4, "mean_absolute_difference_in_changes_between_members_as_percent_of_their_mean_size": 4.7}, "RPBE against r²SCAN+rVV10": {"on_each_member's_sign": {"agree": 4, "disagree": 0}, "on_each_pair's_order": {"agree": 6, "disagree": 0}, "mean_difference": -0.137, "mean_absolute_difference_as_percent_of_the_mean_size": 21.2, "mean_absolute_difference_in_changes_between_members_as_percent_of_their_mean_size": 23.7}}}, {"quantity": "the reaction energy of the ligand's uptake, to the lowest adsorbed product found, in eV", "methods_and_checks": ["Plane-wave PAW DFT on slabs in the DFT code, with no zero-point terms. A learned potential proposed the structures, r²SCAN+rVV10 converged them, and any other method is a single point on those. This sort of step hasn't been checked against measurements. In a related check of 14 measured bonds of H, O, Cl and I atoms to metals, r²SCAN+rVV10 overbound by a mean 12% (28% in the four with a halogen), where RPBE erred by 5%. RPBE has no dispersion term, so can put a state that dispersion binds, as it does a large adsorbed molecule, far too high. The methods' agreement is therefore also counted without it."], "members": [{"member": "0", "note": "Its own record lists a doubt.", "r²SCAN+rVV10": -1.03, "rev-vdW-DF2": -1.03, "RPBE": -1.27}, {"member": "1", "note": "Its own record lists a doubt.", "r²SCAN+rVV10": 0.37, "rev-vdW-DF2": 0.33, "RPBE": 0.27}, {"member": "2", "note": "Its own record lists a doubt.", "r²SCAN+rVV10": -0.11, "rev-vdW-DF2": -0.12, "RPBE": -0.14}, {"member": "3", "note": "It counts from a form of the surface 0.15 eV below the prepared one.", "r²SCAN+rVV10": 0.87, "rev-vdW-DF2": 0.8, "RPBE": 0.8}], "agreement": {"margin": 0.03, "all methods but RPBE": {"on_each_member's_sign": {"agree": 4, "disagree": 0}, "on_each_pair's_order": {"agree": 6, "disagree": 0}}, "all methods": {"on_each_member's_sign": {"agree": 4, "disagree": 0}, "on_each_pair's_order": {"agree": 6, "disagree": 0}}, "rev-vdW-DF2 against r²SCAN+rVV10": {"on_each_member's_sign": {"agree": 4, "disagree": 0}, "on_each_pair's_order": {"agree": 6, "disagree": 0}, "mean_difference": -0.03, "mean_absolute_difference_as_percent_of_the_mean_size": 5.0, "mean_absolute_difference_in_changes_between_members_as_percent_of_their_mean_size": 3.9}, "RPBE against r²SCAN+rVV10": {"on_each_member's_sign": {"agree": 4, "disagree": 0}, "on_each_pair's_order": {"agree": 6, "disagree": 0}, "mean_difference": -0.11, "mean_absolute_difference_as_percent_of_the_mean_size": 18.5, "mean_absolute_difference_in_changes_between_members_as_percent_of_their_mean_size": 10.7}}}, {"quantity": "the desorption energy of the lowest adsorbed product found, in eV", "methods_and_checks": ["Plane-wave PAW DFT on slabs in the DFT code, with no zero-point terms. A learned potential proposed the structures, r²SCAN+rVV10 converged them, and any other method is a single point on those. This sort of step hasn't been checked against measurements. In a related check of 14 measured bonds of H, O, Cl and I atoms to metals, r²SCAN+rVV10 overbound by a mean 12% (28% in the four with a halogen), where RPBE erred by 5%. RPBE has no dispersion term, so can put a state that dispersion binds, as it does a large adsorbed molecule, far too high. The methods' agreement is therefore also counted without it."], "members": [{"member": "0", "note": "Its own record lists a doubt.", "r²SCAN+rVV10": 6.48, "rev-vdW-DF2": 6.35, "RPBE": 5.3}, {"member": "1", "note": "Its own record lists a doubt.", "r²SCAN+rVV10": 5.05, "rev-vdW-DF2": 4.6, "RPBE": 3.56}, {"member": "2", "note": "Its own record lists a doubt.", "r²SCAN+rVV10": 5.01, "rev-vdW-DF2": 4.55, "RPBE": 3.22}, {"member": "3", "r²SCAN+rVV10": 3.34, "rev-vdW-DF2": 2.81, "RPBE": 1.35}], "agreement": {"margin": 0.03, "all methods but RPBE": {"on_each_member's_sign": {"agree": 4, "disagree": 0}, "on_each_pair's_order": {"agree": 6, "disagree": 0}}, "all methods": {"on_each_member's_sign": {"agree": 4, "disagree": 0}, "on_each_pair's_order": {"agree": 6, "disagree": 0}}, "rev-vdW-DF2 against r²SCAN+rVV10": {"on_each_member's_sign": {"agree": 4, "disagree": 0}, "on_each_pair's_order": {"agree": 6, "disagree": 0}, "mean_difference": -0.393, "mean_absolute_difference_as_percent_of_the_mean_size": 7.9, "mean_absolute_difference_in_changes_between_members_as_percent_of_their_mean_size": 12.8}, "RPBE against r²SCAN+rVV10": {"on_each_member's_sign": {"agree": 4, "disagree": 0}, "on_each_pair's_order": {"agree": 6, "disagree": 0}, "mean_difference": -1.61, "mean_absolute_difference_as_percent_of_the_mean_size": 32.4, "mean_absolute_difference_in_changes_between_members_as_percent_of_their_mean_size": 28.9}}}, {"quantity": "the reaction energy, to the product in the gas, in eV", "methods_and_checks": ["Plane-wave PAW DFT on slabs in the DFT code, with no zero-point terms. A learned potential proposed the structures, r²SCAN+rVV10 converged them, and any other method is a single point on those. This sort of step hasn't been checked against measurements. In a related check of 14 measured bonds of H, O, Cl and I atoms to metals, r²SCAN+rVV10 overbound by a mean 12% (28% in the four with a halogen), where RPBE erred by 5%. RPBE has no dispersion term, so can put a state that dispersion binds, as it does a large adsorbed molecule, far too high. The methods' agreement is therefore also counted without it."], "members": [{"member": "0", "note": "Its own record lists a doubt.", "r²SCAN+rVV10": 5.45, "rev-vdW-DF2": 5.33, "RPBE": 4.03}, {"member": "1", "note": "Its own record lists a doubt.", "r²SCAN+rVV10": 5.42, "rev-vdW-DF2": 4.93, "RPBE": 3.82}, {"member": "2", "note": "Its own record lists a doubt.", "r²SCAN+rVV10": 4.9, "rev-vdW-DF2": 4.43, "RPBE": 3.08}, {"member": "3", "note": "It counts from a form of the surface 0.15 eV below the prepared one.", "r²SCAN+rVV10": 4.22, "rev-vdW-DF2": 3.61, "RPBE": 2.15}], "agreement": {"margin": 0.03, "all methods but RPBE": {"on_each_member's_sign": {"agree": 4, "disagree": 0}, "on_each_pair's_order": {"agree": 5, "disagree": 0, "too_close_to_tell": 1}}, "all methods": {"on_each_member's_sign": {"agree": 4, "disagree": 0}, "on_each_pair's_order": {"agree": 5, "disagree": 0, "too_close_to_tell": 1}}, "rev-vdW-DF2 against r²SCAN+rVV10": {"on_each_member's_sign": {"agree": 4, "disagree": 0}, "on_each_pair's_order": {"agree": 5, "disagree": 0, "too_close_to_tell": 1}, "mean_difference": -0.423, "mean_absolute_difference_as_percent_of_the_mean_size": 8.5, "mean_absolute_difference_in_changes_between_members_as_percent_of_their_mean_size": 35.4}, "RPBE against r²SCAN+rVV10": {"on_each_member's_sign": {"agree": 4, "disagree": 0}, "on_each_pair's_order": {"agree": 5, "disagree": 0, "too_close_to_tell": 1}, "mean_difference": -1.73, "mean_absolute_difference_as_percent_of_the_mean_size": 34.6, "mean_absolute_difference_in_changes_between_members_as_percent_of_their_mean_size": 51.5}}}]}